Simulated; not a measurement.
{"formula": "C12H12N2O5S", "space_group": "P-1", "property": "effective masses", "method": {"name": "r²SCAN+rVV10 without spin–orbit coupling or phonons, as the bare bands' conductivity masses, averaged over each edge's carriers at 300 K", "program": "The DFT code and BoltzTraP2 26.3.1"}, "notes": ["A carrier's mass is the harmonic mean over directions.", "The distance to the next band is the least at one k-point, among the states within 0.1 eV of the edge.", "A density-of-states mass gives the effective density of states at 300 K, and can lie under the conductivity mass where a band isn't parabolic.", "Coordinates of k are in the reciprocal axes of the conventional cell."], "caution": "The crystal's structure or ground state is in some doubt; see the notes after the results.", "structure": {"cell": {"a": 5.556, "b": 10.484, "c": 10.557, "alpha": 89.35, "beta": 85.98, "gamma": 75.49}, "sites": [["C", "2i", 0.0986, 0.3356, 0.1181], ["C", "2i", 0.1031, 0.4901, 0.2848], ["C", "2i", 0.1081, 0.6397, 0.4421], ["C", "2i", 0.1185, 0.1235, 0.4299], ["C", "2i", 0.1199, 0.8007, 0.6013], ["C", "2i", 0.1351, 0.2838, 0.5857], ["C", "2i", 0.1431, 0.4385, 0.7441], ["C", "2i", 0.1458, 0.5934, 0.9073], ["C", "2i", 0.2206, 0.3756, 0.2122], ["C", "2i", 0.2309, 0.685, 0.5394], ["C", "2i", 0.246, 0.1649, 0.521], ["C", "2i", 0.2664, 0.4819, 0.8403], ["H", "2i", 0.1863, 0.25, 0.06], ["H", "2i", 0.1987, 0.0314, 0.3798], ["H", "2i", 0.2118, 0.8369, 0.6756], ["H", "2i", 0.2368, 0.6298, 0.9814], ["H", "2i", 0.2903, 1.0145, 0.8432], ["H", "2i", 0.3373, 0.0353, 0.1466], ["H", "2i", 0.4065, 0.3219, 0.2337], ["H", "2i", 0.426, 0.2711, 0.7001], ["H", "2i", 0.3898, 0.8833, 0.9156], ["H", "2i", 0.4123, 0.6248, 0.5613], ["H", "2i", 0.4284, 0.109, 0.5457], ["H", "2i", 0.4499, 0.4245, 0.8613], ["O", "2i", 0.0501, 0.1585, 0.8501], ["O", "2i", 0.1651, 0.0125, 0.1386], ["O", "2i", 0.3006, 0.8269, 0.2799], ["O", "2i", 0.3753, 0.7942, 0.0531], ["O", "2i", 0.4254, 0.9331, 0.84], ["N", "2i", 0.2207, 0.5296, 0.3777], ["N", "2i", 0.2507, 0.3286, 0.6765], ["S", "2i", 0.1988, 0.8616, 0.1553]], "relaxed_in": "r²SCAN+rVV10", "starting_structure": "a measured one from the Crystallography Open Database"}, "values": {"electron_mass_mₑ": 6.1, "electron_masses_by_direction_mₑ": {"at 15° from [011]": 2.6, "at 15° from [01−1]": 12, "at 2° from the normal to the bc plane": 34}, "electron_density_of_states_mass_mₑ": 6.3, "effective_density_of_conduction_states_at_300_K_per_cm3": 4e+20, "conduction_bottom_at": "zone-boundary point k = (0, 0, 0.5)", "distance_to_the_next_conduction_band_eV": 0.04, "hole_mass_mₑ": 6.5, "hole_masses_by_direction_mₑ": {"at 7° from a": 2.9, "at 10° from c": 14, "at 11° from the normal to the ac plane": 21}, "hole_density_of_states_mass_mₑ": 5.4, "effective_density_of_valence_states_at_300_K_per_cm3": 3.1e+20, "valence_top_at": "zone-boundary point k = (0.5, 0.5, 0.5)", "distance_to_the_next_valence_band_eV": 0.07}, "ground_state": {"method": "r²SCAN+rVV10", "program": "dft", "energy_above_hull_meV_per_atom": 194, "magnetic_order": "none"}, "notes_on_the_results": {"notes": ["The remaining notes are on the crystal's structure and ground state.", "Its volume ends 5% smaller than in the measured structure from which it began. The calculation leaves out thermal and zero-point expansion.", "In our tests on crystals of molecules, so narrow a gap in r²SCAN+rVV10 was typically 25 to 40% narrower than HSE06's, which may itself be too narrow."], "on_the_method": {"known_error": "We have no test on crystals of molecules or on bands as narrow as its electrons' and holes', whose masses depend strongly on the functional, and whose real carriers often hop as small polarons."}}, "run_times": {"this_property": ["r²SCAN+rVV10 single point with band energies, 5 runs (64 atoms, 16 k-points): from 17 s (bands at 50 k-points) to 2.1 min (bands at 320 k-points) on 16 vCPUs, summing to 5.0 min.", "BoltzTraP2, band interpolation and Boltzmann transport (64 atoms, 6 bands, 482 irreducible k-points): 4 s on 4 vCPUs (Intel Xeon).", "Together these used 81 vCPU-minutes."]}}